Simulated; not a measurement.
{"formula": "RaPb5S6", "space_group": "C2/m", "property": "refractive index and optical absorption", "method": {"name": "r²SCAN+rVV10 by independent particles, moved to HSE06's gap, without excitons, local fields, phonons or spin–orbit coupling", "program": "dft", "known_error": "In our tests on 54 crystals with direct gaps over 1.2 eV, it missed the refractive index measured below the gap by 3% on average, while Abbe numbers were about a quarter too high, and absorption near the edge was often only half the measured."}, "notes": ["If p, d or f levels of Pb form a band edge, spin–orbit coupling mixes them, which can shrink the spread between polarisations.", "The onsets share the error of HSE06's gap. In our tests on 56 compounds of Tl, Pb or Bi, HSE06 without spin–orbit coupling missed the measured gap by 0.5 eV on average, and was usually too wide.", "Coordinates of k are in the reciprocal axes of the conventional cell.", "The remaining notes are on the crystal's structure and ground state.", "Nearly all the compounds of Ra from which the hull is built are copies of like elements' compounds, so a missing competing phase is likelier than usual.", "Without spin–orbit coupling, the gap in r²SCAN+rVV10 of a compound of Pb, Bi or Po can be far wider than the real one, as it is in PbTe and Bi₂Te₃.", "With spin–orbit coupling a gap in r²SCAN+rVV10 is usually too narrow, so it needn't be nearer the real one than the gap without."], "caution": "Some of these results are doubtful; see the notes after them.", "structure": {"cell": {"a": 7.478, "b": 12.787, "c": 7.388, "beta": 109.19}, "sites": [["Ra", "2a", 0, 0, 0], ["Pb", "2d", 0, 0.5, 0.5], ["Pb", "4g", 0, 0.3372, 0], ["Pb", "4h", 0, 0.1703, 0.5], ["S", "4i", 0.2711, 0, 0.7538], ["S", "8j", 0.2369, 0.3262, 0.7387]], "relaxed_in": "r²SCAN+rVV10", "starting_structure": "a guess, made by putting other elements into another crystal's structure, with its cell estimated from like compounds, by learned potentials and a fit to DFT's volumes"}, "values": {"refractive_index_at_long_wavelengths": 3.22, "electronic_permittivity": 10.4, "refractive_index_at_589_nm": 3.98, "refractive_index_at_589_nm_by_polarisation": {"at 50° from a": 3.9, "along b": 3.96, "at 30° from c": 4.09}, "birefringence_at_long_wavelengths": 0.042, "birefringence_at_589_nm": 0.189, "abbe_number": null, "onset_of_direct_absorption_at_1_per_μm_eV": 1.85, "onset_above_band_gap_eV": 0.24, "onset_of_direct_absorption_at_10_per_μm_eV": 2.29, "direct_absorption_at_589_nm_per_μm": 5.4, "efficiency_of_an_ideal_solar_cell_0.5_μm_thick_by_direct_absorption_percent": 23.7}, "ground_state": {"method": "r²SCAN+rVV10", "program": "dft", "energy_above_hull_meV_per_atom": 13, "magnetic_order": "none"}, "notes_on_the_results": {"notes": ["Every transition is moved up by 0.28 eV, which makes the least direct gap 1.62 eV, as in HSE06. That is also its band gap.", "The transition across r²SCAN+rVV10's least direct gap, at the zone-boundary point k = (0, 1, 0), is allowed: its Kane energy 2|p|²/m is 1.07 eV, as a mean over polarisations.", "Some polarisation reaches 1 per μm at 1.76 eV, and at 1.95 eV all of them do, a spread of 0.18 eV. The first polarisation lies at 9° from a and the last along b, 90° apart.", "Up to 9 eV, the mean ε₂, smoothed by 0.1 eV, has a peak of 22 at 3.7 eV.", "Light of 589 nm lies above the direct gap, so the index there is the real part of a complex one, which we haven't tested and which can change fast with the wavelength. The mean index rises by 0.4626 from 656 to 486 nm, for an Abbe number of 6.5, which doesn't count, since the crystal absorbs at or near those wavelengths.", "Sunlight (AM1.5G) offers 24.9 mA/cm² above the band gap of 1.62 eV, of which a film 500 nm thick on a mirror, with no reflection at its front, absorbs 19.6. With only the radiative loss of a perfect absorber with that gap, a film's efficiency would be 23.7%.", "Spin–orbit coupling, which is left out, narrows the least direct gap by 0.49 eV, and may move the onsets by as much. The absorption at 589 nm could then be much stronger. A solar cell's efficiency could be far from this one."]}, "run_times": {"this_property": ["HSE06 single point with band energies (12 atoms, 60 k-points, bands at 6 k-points): 34 s on 32 vCPUs (Intel Xeon).", "r²SCAN+rVV10 single point with independent-particle optics, 2 runs (12 atoms, 60 k-points): 58 s (1 k-point for the optics, 24 empty bands) and 15 min (65 empty bands, k·p interpolation between the k-points) on 4 vCPUs (Intel Xeon).", "Together these used 82 vCPU-minutes."]}}